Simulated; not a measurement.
{"reaction": "Ga(NH2)2(NMe2) → Ga(NH2)(NMe2) + NH2", "what": "Loss of NH2 from diamido(dimethylamido)gallium as a radical, in the gas", "ligands": {"NH2": "amido", "NMe2": "dimethylamido"}, "about": "Each species is calculated as one uncharged molecule in vacuum, in its lowest form found, whatever its form in a real solid, liquid or vapour. Molecules are chosen to fill series, and some have never been made.", "series": ["Loss of NH2 from M(NH2)2(NMe2) as a radical, in the gas", "Loss of X from Ga(NMe2)X2 as a radical, in the gas", "Loss of NH2 from Ga(NH2)2Z as a radical, in the gas", "Loss of NH2 from Ga(NH2)ₙ(NMe2)₃₋ₙ as a radical, in the gas"], "method": {"program": "Our DFT code, in Gaussian basis sets, with all electrons and scalar relativity (X2C).", "structures": "Shapes, conformers and spins were searched with the learned potential OrbMol-v2. The lowest few of each spin were then relaxed in PBE0-D3(BJ), which also gave the harmonic vibrations. That used x2c-TZVPPall on C and H, and the energies' basis on other atoms.", "energies": "Single points on those structures, each with a search for lower electronic states, in x2c-TZVPPall (quadruple zeta from K on) with added diffuse functions, and with no counterpoise correction. Open shells are unrestricted, and so is a singlet where that lowers it. Each species has the spin that is lowest in ωB97M-V, which is the main method. ωB97M(2) is a double hybrid.", "CCSD(T)": "On restricted Hartree–Fock orbitals, in x2c-TZVPPall, plus MP2's change on going to x2c-QZVPPall with added diffuse functions. Hf to Hg instead have cc-pwCVTZ-PP and cc-pwCVQZ-PP, with core potentials. The valence is correlated, with any shells just under it, and the rest is frozen. It isn't extrapolated to a complete basis.", "ωB97M-V in PySCF": "A repeat in a second code, PySCF, on the same structures, in def2-TZVPPD, which has core potentials beyond Kr and otherwise no relativity.", "thermal_terms": "An ideal gas at 1 bar, of rigid rotors with PBE0-D3(BJ)'s unscaled harmonic vibrations. The entropy of modes under about 100 cm⁻¹ is damped by Grimme's formula. Only one conformer counts, so entropies and free energies of floppy molecules are rough. All the methods share these terms, and the spin–orbit shift.", "charges_and_bond_orders": "Intrinsic charges and spin populations come from our DFT code's own form of intrinsic atomic orbitals, and bond orders are Wiberg–Mayer indices in similar orbitals.", "spin_orbit_coupling": "Only degenerate radicals' first-order lowering is counted, from their PBE0 orbitals, or for a free atom from our DFT code's built-in PBE atom."}, "check_against_measurements": "This reaction counts as unchecked, as the check had too few cases like it. On 36 measured main-group bond enthalpies (nearly all to H, halogens or alkyls, and none of them to Ga or In), ωB97M-V is off by a mean of 10 kJ/mol (3.1%), and passes the marks that were set beforehand.", "check_of_the_search": "Of 139 random reactions that were searched again, with 2.5 times the effort and other random starts, 0 of 263 species and 2 of 32 saddles came out over 4 kJ/mol lower. The largest fall in a barrier was 41 kJ/mol (13%). The reaction enthalpies moved by a mean of 0.1 kJ/mol (0.04%). That leaves out 1 whose repeat hadn't ended.", "products_less_reactants": {"enthalpy_at_298_K_kJ_per_mol": {"ωB97M-V": 374.1, "PBE0-D3(BJ)": 360.3, "r²SCAN-D4": 347.9, "ωB97M(2)": 378.1, "CCSD(T)": 377.4, "ωB97M-V in PySCF": 378.4}, "agreement": "The 6 values agree on its sign. They span 31 kJ/mol, or 8% of ωB97M-V's.", "its_parts_kJ_per_mol": {"ωB97M-V electronic energy": 388.5, "spin–orbit shift": 0.0, "PBE0-D3(BJ) zero-point energy": -18.0, "heating to 298 K": 3.7}, "PBE0-D3(BJ)_entropy_at_298_K_J_per_mol_K": 164, "ωB97M-V_Gibbs_energy_at_1_bar_kJ_per_mol": {"298 K": 325, "500 K": 292, "700 K": 259}, "D3(BJ)_dispersion's_part_of_PBE0's_value_kJ_per_mol": 4.7}, "the_broken_bond_in_PBE0-D3(BJ)": {"ligand": "NH2", "distances_Å": {"Ga–N": 1.818}, "bond_order": 0.96, "relaxed_force_constant_N_per_m": 306, "ligand's_intrinsic_charge_e": -0.35, "ligand's_Bader_charge_e": -0.56, "electronic_energy_to_part_the_unrelaxed_fragments_kJ_per_mol": 380, "their_relaxation_afterwards_kJ_per_mol": {"the rest": -3, "the ligand": -3}}, "ceilings_on_the_rate": {"method": "A rough ceiling, as no path was searched: the equilibrium constant, times the rate at which the two products would rejoin if every collision of hard spheres 5 Å across did so, and at most kT/h. A barrier to rejoining, a change of spin or the need to line up makes the real rate lower, perhaps by powers of ten. It's the forward rate alone, in the high-pressure limit, so a small molecule at a reactor's pressure can be far slower, and a surface far faster. The rates aren't checked against measurements, and an error of 10 kJ/mol changes one 8-fold at 300 °C. The methods share their entropies, whose error can be tenfold too, and isn't in the spread.", "200 °C": {"log10_of_the_rate_per_s": {"ωB97M-V": -22.7, "PBE0-D3(BJ)": -21.2, "r²SCAN-D4": -19.8, "ωB97M(2)": -23.1, "CCSD(T)": -23.1}, "spread_across_methods_in_powers_of_ten": 3.3, "in_ωB97M-V": {"set_by": "the products' parting", "ΔH_kJ_per_mol": 373, "log10_of_the_prefactor_of_exp(−ΔH/RT)_per_s": 18.5}}, "300 °C": {"log10_of_the_rate_per_s": {"ωB97M-V": -15.5, "PBE0-D3(BJ)": -14.3, "r²SCAN-D4": -13.1, "ωB97M(2)": -15.9, "CCSD(T)": -15.8}, "spread_across_methods_in_powers_of_ten": 2.8, "in_ωB97M-V": {"set_by": "the products' parting", "ΔH_kJ_per_mol": 372, "log10_of_the_prefactor_of_exp(−ΔH/RT)_per_s": 18.4}}, "400 °C": {"log10_of_the_rate_per_s": {"ωB97M-V": -10.5, "PBE0-D3(BJ)": -9.4, "r²SCAN-D4": -8.5, "ωB97M(2)": -10.8, "CCSD(T)": -10.8}, "spread_across_methods_in_powers_of_ten": 2.3, "in_ωB97M-V": {"set_by": "the products' parting", "ΔH_kJ_per_mol": 371, "log10_of_the_prefactor_of_exp(−ΔH/RT)_per_s": 18.3}}}, "species": [{"species": "Ga(NH2)2(NMe2)", "name": "diamido(dimethylamido)gallium", "formula": "C2H10GaN3", "spin": "singlet", "starts_relaxed": {"by the learned potential": 32, "by DFT, until clearly higher": 1}, "in_PBE0-D3(BJ)": {"bonds_to_the_centre": [{"ligand": "NH2", "count": 2, "distances_Å": {"Ga–N": 1.818}, "bond_order": 0.96, "relaxed_force_constant_N_per_m": 306, "ligand's_intrinsic_charge_e": -0.35}, {"ligand": "NMe2", "count": 1, "distances_Å": {"Ga–N": 1.81}, "bond_order": 0.91, "relaxed_force_constant_N_per_m": 373, "ligand's_intrinsic_charge_e": -0.33}], "angles_degrees": {"N–Ga–N": [120]}, "centre's_charge_e": {"intrinsic": 1.02, "Bader": 1.68}, "dipole_moment_D": 0.18, "highest_filled_level_eV": -5.93, "orbital_gap_eV": 5.4, "zero_point_energy_kJ_per_mol": 347.8, "entropy_at_298_K_J_per_mol_K": 409, "strongest_harmonic_infrared_bands_[cm⁻¹,km/mol]": [[340, 244], [817, 79], [1024, 96], [2968, 237], [2994, 117]], "atoms_Å": "Ga 0.000 0.000 0.000; N 1.094 0.288 1.424; H 0.912 -0.202 2.284; H 2.087 0.365 1.281; N -1.630 -0.770 0.231; H -2.025 -0.805 1.156; H -2.361 -0.609 -0.443; C -0.263 0.290 -2.837; N 0.537 0.486 -1.659; C 1.803 1.109 -1.929; H -0.507 1.243 -3.330; H 0.253 -0.335 -3.580; H -1.204 -0.206 -2.595; H 2.421 0.504 -2.608; H 1.679 2.096 -2.399; H 2.372 1.258 -1.009"}}, {"species": "Ga(NH2)(NMe2)", "name": "amido(dimethylamido)gallium", "formula": "C2H8GaN2", "spin": "doublet", "⟨S²⟩_in_ωB97M-V": 0.753, "starts_relaxed": {"by the learned potential": 32, "by DFT, until clearly higher": 1}, "in_PBE0-D3(BJ)": {"bonds_to_the_centre": [{"ligand": "NH2", "count": 1, "distances_Å": {"Ga–N": 1.854}, "bond_order": 1.03, "relaxed_force_constant_N_per_m": 232, "ligand's_intrinsic_charge_e": -0.32}, {"ligand": "NMe2", "count": 1, "distances_Å": {"Ga–N": 1.833}, "bond_order": 1.01, "relaxed_force_constant_N_per_m": 292, "ligand's_intrinsic_charge_e": -0.29}], "angles_degrees": {"N–Ga–N": [115]}, "centre's_charge_e": {"intrinsic": 0.61, "Bader": 1.04}, "centre's_intrinsic_spin_population": 0.76, "dipole_moment_D": 0.69, "highest_filled_level_eV": -5.58, "orbital_gap_eV": 3.06, "zero_point_energy_kJ_per_mol": 279.4, "entropy_at_298_K_J_per_mol_K": 378, "strongest_harmonic_infrared_bands_[cm⁻¹,km/mol]": [[465, 109], [1003, 105], [1239, 56], [2972, 233], [3004, 99]], "atoms_Å": "Ga 0.000 0.000 0.000; N -0.630 -0.069 1.743; H -0.029 0.352 2.441; H -0.915 -0.978 2.075; C 1.199 1.887 -1.831; N 0.591 1.645 -0.551; C 0.268 2.852 0.166; H 0.559 2.498 -2.484; H 1.401 0.946 -2.347; H 2.154 2.420 -1.724; H 1.174 3.423 0.414; H -0.383 3.516 -0.422; H -0.251 2.624 1.099"}}, {"species": "NH2", "name": "aminyl radical", "formula": "H2N", "smiles": "[NH2]", "spin": "doublet", "⟨S²⟩_in_ωB97M-V": 0.753}], "run_times": ["search over shapes, conformers and spins, with the learned potential OrbMol-v2, 3 runs (3 to 16 atoms): 13 to 130 s each on 4 vCPUs (AMD EPYC, Intel Xeon).", "PBE0-D3(BJ) relaxations and vibrations, in our DFT code (16 atoms): 92 s on 8 vCPUs (AMD EPYC).", "single points in four functionals, with PBE0's charges and bond orders, in our DFT code (16 atoms): 66 s on 8 vCPUs (AMD EPYC).", "PBE0-D3(BJ) relaxations and vibrations, in our DFT code, 2 runs (3 to 13 atoms): 11 to 256 s each on 4 vCPUs (AMD EPYC).", "single points in four functionals, with PBE0's charges and bond orders, in our DFT code, 2 runs (3 to 13 atoms): 13 to 83 s each on 4 vCPUs (AMD EPYC).", "CCSD(T) in a triple-zeta basis, and MP2 in a quadruple-zeta one, in our DFT code, 2 runs (13 to 16 atoms): 97 to 201 s each on 16 vCPUs (AMD EPYC).", "CCSD(T) in a triple-zeta basis, and MP2 in a quadruple-zeta one, in our DFT code (3 atoms): 6 s on 4 vCPUs (AMD EPYC).", "PBE0-D3(BJ) single points of the two unrelaxed fragments, in our DFT code (13 atoms): 8 s on 4 vCPUs (AMD EPYC)."]}